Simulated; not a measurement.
{"title": "Zn(CH₃)₂(g) → ZnCH₃* + CH₃*, at two bonded surface atoms (bare In and bare As) on InAs(110)", "sort": "dissociative adsorption", "process": "epitaxy on InAs from the vapour, or its doping, pretreatment or contamination", "equation": "Zn(CH₃)₂(g) → ZnCH₃* + CH₃*", "surface": "InAs(110): unreconstructed, and the face of cleavage rather than the usual one of growth. It is clean. The site is two bonded surface atoms (In and As), which are bare. In the equation, * marks a group on the surface.", "molecules": ["dimethylzinc"], "series": [{"series": "dissociative adsorption, as the crystal changes (reaction: Zn(CH₃)₂(g) → ZnCH₃* + CH₃*; face: (110); cover of the other sites: none; site: two bonded surface atoms)", "what_changes": "the crystal", "here": "InAs, at two bonded surface atoms (bare In and bare As)"}, {"series": "dissociative adsorption, as the reaction changes (crystal: InAs; face: (110); cover of the other sites: none; at two bonded surface atoms (bare In and bare As))", "what_changes": "the reaction", "here": "Zn(CH₃)₂(g) → ZnCH₃* + CH₃*"}, {"series": "dissociative adsorption, as the face changes (reaction: Zn(CH₃)₂(g) → ZnCH₃* + CH₃*; crystal: InAs; cover of the other sites: none)", "what_changes": "the face", "here": "(110), at two bonded surface atoms (bare In and bare As)"}], "method": {"slab": "The slab has 5 atomic layers, and was built at the bulk's r²SCAN+rVV10 lattice constants. Its lowest layer is held, as is the underside's ending of H. The top's reconstruction and cover were chosen, and weren't tested against others. For this record DFT relaxed all but the 24 held atoms of the slab's 72 (In₃₀As₃₀H₁₂), in a periodic cell of 12.90 by 12.17 Å at 90° (1.57 nm²) that is 27.5 Å high.", "dft": "Plane-wave PAW DFT in our DFT code, with a cutoff of 510 eV (around which the plane waves fade out), a 2×2 mesh of k-points shifted from Γ by 0.5 and 0.5 of a step, Gaussian smearing of 0.02 eV and a dipole correction. Each gas is one molecule in a box, at the same cutoff. Structures were converged on r²SCAN+rVV10's own forces, to 0.03 eV/Å unless a doubt says otherwise, by our optimiser, in which a learned potential only chooses the next point. Each energy is then a single point with a search for lower electronic states, magnetic ones included. The values in HSE06-D3(BJ), rev-vdW-DF2, RPBE and ωB97M-V are such single points on r²SCAN+rVV10's structures, and not those methods' own minima or saddles. RPBE has no dispersion term, so can put a state that dispersion binds, as it does a large adsorbed molecule, far too high.", "search": "Paths were searched with the potential PET-MAD (PET-MAD-S 1.6, learned from r²SCAN without spin), with D3(BJ) added. From 2 choices of reacting atoms it relaxed 102 poses with the bonds half made, tried to climb from 18 of them to saddles, and drove the bonds from 10 other starts, and found 17 paths, repeats included. The choices were of these sorts: ZnCH₃ goes to the In atom and CH₃ to the As atom; ZnCH₃ goes to the As atom and CH₃ to the In atom. 3 of the lowest paths were then tried in DFT. The record gives one that runs downhill from the gas if there is one, and otherwise the lowest, preferring those without side reactions. Each saddle has a negative curvature in DFT, and was followed down on both sides. A lower path, or another reaction altogether, may exist. Any barrier between the gas and the path's start wasn't searched for in DFT.", "zero_point_terms": "They are harmonic, from the vibrations of 15 atoms at and around the reacting bonds, with all the others held. Each is for r²SCAN+rVV10's own states, and needn't suit a method whose value is between others.", "warnings": "The optimiser's points go through the program's interface for dynamics, which can warn of a trajectory's energy whenever the search jumps to an unrelated structure. A real change of electronic state at a given structure shows against its single point, and is then listed as a doubt."}, "known_errors": ["This sort of step missed our check against measurements. Against 3 measured activation energies of hydrides' and HCl's sticking on Si(001) and Ge(001), with zero-point terms added and the lowest of our mechanisms for each, r²SCAN+rVV10 was off by 0.33 eV on average (98% of their mean size), and too low in each. On the same structures the error was 0.26 eV (77%) in HSE06-D3(BJ), 0.21 eV (62%) in rev-vdW-DF2, 0.19 eV (57%) in RPBE. An apparent activation energy of sticking is only a rough measure of the saddle's energy from the gas.", "In 94 random steps of this kind, a second search with two to four times the tries found a path more than 0.1 eV lower, or one with no barrier, in 6, where barriers averaged 1.0 eV. Six slower ones hadn't ended, and neither search can find a mechanism that wasn't among its routes.", "On our structures, mostly of non-metals, VASP's single points repeated 133 of r²SCAN+rVV10's barriers to 0.008 eV on average (1% of their mean size), and 159 reaction energies to 0.012 eV (1%). A finer k-mesh moved such values by under 0.01 eV on average (under 1%), and by 0.17 eV at most.", "Energies are electronic ones, extrapolated to no smearing, with no zero-point, thermal or entropy terms and no spin–orbit coupling. They hold for this slab and coverage, and the slab's size wasn't varied for this case."], "reacting_bonds": {"site_and_mechanism": "ZnCH₃ goes to the As atom and CH₃ to the In atom", "bonds_to_form": ["Zn73–As4", "C74–In8"], "bonds_to_break": ["Zn73–C74"]}, "outcome": "One saddle was found on the path.", "values": [{"quantity": "barrier", "definition": "The energy of the saddle less that of the path's start.", "eV": {"r²SCAN+rVV10": 0.43, "HSE06-D3(BJ)": 0.46, "rev-vdW-DF2": 0.37, "RPBE": 0.14, "ωB97M-V": 0.5}, "agreement": "The slab's 4 methods with dispersion span 0.13 eV, or 30% of r²SCAN+rVV10's value.", "zero_point_term_to_add_eV": {"r²SCAN+rVV10": 0.02}}, {"quantity": "saddle's energy from the gas", "definition": "The energy of the saddle less that of the reactants apart. It's negative where the saddle lies below the gas's level.", "eV": {"r²SCAN+rVV10": -0.41, "HSE06-D3(BJ)": -0.48, "rev-vdW-DF2": -0.16, "RPBE": 0.48, "ωB97M-V": -0.36}, "agreement": "The slab's 4 methods with dispersion agree on the sign, and span 0.32 eV, or 78% of r²SCAN+rVV10's value. RPBE, without dispersion, has the opposite sign to r²SCAN+rVV10.", "zero_point_term_to_add_eV": {"r²SCAN+rVV10": 0.03}}, {"quantity": "reverse barrier", "definition": "The energy of the saddle less that of the path's end.", "eV": {"r²SCAN+rVV10": 0.7, "HSE06-D3(BJ)": 0.8, "rev-vdW-DF2": 0.67, "RPBE": 0.62, "ωB97M-V": 0.81}, "agreement": "The slab's 4 methods with dispersion span 0.14 eV, or 20% of r²SCAN+rVV10's value.", "zero_point_term_to_add_eV": {"r²SCAN+rVV10": -0.01}}, {"quantity": "largest rise", "definition": "Each method's own largest rise from one state to a later one, between the reactants and the products, among the states that it calculated. In r²SCAN+rVV10 it's from the path's start to the saddle.", "eV": {"r²SCAN+rVV10": 0.43, "HSE06-D3(BJ)": 0.46, "rev-vdW-DF2": 0.37, "RPBE": 0.48, "ωB97M-V": 0.5}, "agreement": "The slab's 4 methods with dispersion span 0.13 eV, or 30% of r²SCAN+rVV10's value.", "zero_point_term_to_add_eV": {"r²SCAN+rVV10": 0.02}}, {"quantity": "adsorption energy", "definition": "The energy of the path's start less that of the reactants apart. It's negative where the gas binds, before it reacts. Only places near the reacting sites were searched.", "eV": {"r²SCAN+rVV10": -0.84, "HSE06-D3(BJ)": -0.93, "rev-vdW-DF2": -0.54, "RPBE": 0.35, "ωB97M-V": -0.86}, "agreement": "The slab's 4 methods with dispersion agree on the sign, and span 0.39 eV, or 46% of r²SCAN+rVV10's value. RPBE, without dispersion, has the opposite sign to r²SCAN+rVV10.", "zero_point_term_to_add_eV": {"r²SCAN+rVV10": 0.02}}, {"quantity": "reaction energy", "definition": "The energy of the path's end less that of the reactants apart. It's negative where the step releases energy. The product is the minimum in which this path ends, and may not be the lowest.", "eV": {"r²SCAN+rVV10": -1.1, "HSE06-D3(BJ)": -1.28, "rev-vdW-DF2": -0.83, "RPBE": -0.14, "ωB97M-V": -1.17}, "agreement": "The slab's 4 methods with dispersion agree on the sign, and span 0.45 eV, or 41% of r²SCAN+rVV10's value. RPBE, without dispersion, has the same sign as r²SCAN+rVV10.", "zero_point_term_to_add_eV": {"r²SCAN+rVV10": 0.04}}], "rate_constants": {"about": "log₁₀ of rates in s⁻¹ over one saddle at one site, by harmonic transition-state theory. Each takes its method's energies, and r²SCAN+rVV10's quantum vibrations of the atoms that the zero-point terms cover, with those under 50 cm⁻¹ raised to that. The spread is that of the methods with dispersion. It isn't the whole error, since tunnelling, other paths, anharmonic motion and the other atoms' entropy are left out. None is given where a barrier is too low for the theory, or from a molecule that the method binds by under 3kT. They haven't been checked against measurements, and aren't rates of growth or etching.", "tables": [{"of": "From the gas over the saddle. It's for a free site and an ideal gas at 1 Torr, and holds while adsorbed molecules mostly desorb again. None is given where they would mostly fill the site.", "rates": [{"celsius": 400, "log10_per_second": {"r²SCAN+rVV10": 4.3, "HSE06-D3(BJ)": null, "rev-vdW-DF2": 2.5, "RPBE": -2.4, "ωB97M-V": 3.9}}, {"celsius": 550, "log10_per_second": {"r²SCAN+rVV10": 3.9, "HSE06-D3(BJ)": 4.4, "rev-vdW-DF2": 2.4, "RPBE": -1.5, "ωB97M-V": 3.6}, "spread_in_decades": 2.0}, {"celsius": 700, "log10_per_second": {"r²SCAN+rVV10": 3.7, "HSE06-D3(BJ)": 4.1, "rev-vdW-DF2": 2.4, "RPBE": -0.9, "ωB97M-V": 3.4}, "spread_in_decades": 1.7}]}, {"of": "From the path's start over the saddle. The molecule can desorb instead, so this doesn't rank gases by how readily they react.", "rates": [{"celsius": 400, "log10_per_second": {"r²SCAN+rVV10": 9.4, "HSE06-D3(BJ)": 9.2, "rev-vdW-DF2": 9.9, "RPBE": null, "ωB97M-V": 8.9}, "spread_in_decades": 1.0}, {"celsius": 550, "log10_per_second": {"r²SCAN+rVV10": 10.0, "HSE06-D3(BJ)": 9.9, "rev-vdW-DF2": 10.4, "RPBE": null, "ωB97M-V": 9.6}, "spread_in_decades": 0.8}, {"celsius": 700, "log10_per_second": {"r²SCAN+rVV10": 10.4, "HSE06-D3(BJ)": 10.3, "rev-vdW-DF2": 10.8, "RPBE": null, "ωB97M-V": 10.1}, "spread_in_decades": 0.7}]}, {"of": "Backwards from the path's end over the saddle.", "rates": [{"celsius": 400, "log10_per_second": {"r²SCAN+rVV10": 7.5, "HSE06-D3(BJ)": 6.7, "rev-vdW-DF2": 7.7, "RPBE": 8.1, "ωB97M-V": 6.6}, "spread_in_decades": 1.1}, {"celsius": 550, "log10_per_second": {"r²SCAN+rVV10": 8.4, "HSE06-D3(BJ)": 7.8, "rev-vdW-DF2": 8.6, "RPBE": 8.9, "ωB97M-V": 7.7}, "spread_in_decades": 0.9}, {"celsius": 700, "log10_per_second": {"r²SCAN+rVV10": 9.1, "HSE06-D3(BJ)": 8.6, "rev-vdW-DF2": 9.2, "RPBE": 9.5, "ωB97M-V": 8.5}, "spread_in_decades": 0.7}]}]}, "states": {"about": "All of these are r²SCAN+rVV10's, unless a key names another method. An atom's number is its place in the cell, and a bonded neighbour is any atom within about 1.3 times the sum of the covalent radii, which at a saddle can be a mere contact. Energies count from the surface before the step, with any arriving gas far away. An imaginary wavenumber is from DFT's curvature along a direction that the optimiser's model gave, so its size is a lower limit. A slab's gap and edges are those of the whole thin slab at its k-points, surface states and underside included, so they aren't the material's own. Those points omit Γ, so they can overstate even the slab's gap, and serve only to compare states. Where a molecule has no bound empty level, its LUMO is a state of its box. The dipole is the whole cell's, and is positive where its positive end is on top.", "in_order": [{"state": "the surface before the step", "is": "a minimum", "bonded_neighbours_Å": {"As4": "In7 2.61, In8 2.61, In16 2.65", "In8": "As20 2.60, As5 2.61, As4 2.61"}, "bader_charges_e": {"As4": -0.68, "In8": 0.74}, "gap_eV": {"r²SCAN+rVV10": 1.79, "HSE06-D3(BJ)": 2.13}, "band_edges_from_the_vacuum_eV": {"r²SCAN+rVV10": {"highest_filled": -5.36, "lowest_empty": -3.57}, "HSE06-D3(BJ)": {"highest_filled": -5.51, "lowest_empty": -3.38}}, "dipole_e_Å": 0.12}, {"state": "the arriving gas", "is": "a molecule of ZnC₂H₆", "lengths_Å": {"Zn73–C74": 1.91}, "bonded_neighbours_Å": {"Zn73": "C78 1.91, C74 1.91", "C74": "H77 1.09, H75 1.09, H76 1.09, Zn73 1.91"}, "bader_charges_e": {"Zn73": 0.8, "C74": -0.37}, "homo_lumo_gap_eV": {"r²SCAN+rVV10": 5.88, "HSE06-D3(BJ)": 6.15}}, {"state": "the path's start", "is": "a minimum", "energy_eV": -0.84, "lengths_Å": {"Zn73–As4": 3.71, "C74–In8": 2.92, "Zn73–C74": 1.96}, "bonded_neighbours_Å": {"As4": "In7 2.61, In8 2.61, In16 2.64", "In8": "As20 2.61, As4 2.61, As5 2.62", "Zn73": "C78 1.95, C74 1.96, As10 2.85", "C74": "H75 1.10, H77 1.10, H76 1.10, Zn73 1.96"}, "bader_charges_e": {"As4": -0.69, "In8": 0.81, "Zn73": 0.8, "C74": -0.42, "sum over the atoms from the gas": -0.09}, "gap_eV": {"r²SCAN+rVV10": 1.84, "HSE06-D3(BJ)": 2.18}, "dipole_e_Å": 0.25, "other_bonds_since_the_reactants": "As10–Zn73 formed"}, {"state": "the saddle", "is": "a saddle", "energy_eV": -0.41, "lengths_Å": {"Zn73–As4": 2.34, "C74–In8": 2.21, "Zn73–C74": 2.91}, "angles_deg": {"C74–Zn73–As4": 100, "Zn73–C74–In8": 74}, "imaginary_wavenumber_per_cm": 27, "bonded_neighbours_Å": {"As4": "Zn73 2.34, In7 2.69, In16 2.72, In8 2.76", "In8": "C74 2.21, As5 2.65, As20 2.65, As4 2.76", "Zn73": "C78 1.92, As4 2.34", "C74": "H76 1.09, H77 1.09, H75 1.09, In8 2.21"}, "bader_charges_e": {"As4": -0.88, "In8": 0.91, "Zn73": 0.68, "C74": -0.41, "sum over the atoms from the gas": -0.03}, "gap_eV": {"r²SCAN+rVV10": 1.76, "HSE06-D3(BJ)": 2.11}, "dipole_e_Å": 0.22}, {"state": "the path's end", "is": "a minimum", "energy_eV": -1.1, "lengths_Å": {"Zn73–As4": 2.32, "C74–In8": 2.17, "Zn73–C74": 5.37}, "bonded_neighbours_Å": {"As4": "Zn73 2.32, In7 2.62, In16 2.65, In8 2.80", "In8": "C74 2.17, As5 2.63, As20 2.67, As4 2.80", "Zn73": "C78 1.93, As4 2.32", "C74": "H76 1.09, H77 1.09, H75 1.09, In8 2.17"}, "bader_charges_e": {"As4": -0.84, "In8": 0.97, "Zn73": 0.67, "C74": -0.37, "sum over the atoms from the gas": -0.06}, "gap_eV": {"r²SCAN+rVV10": 1.84, "HSE06-D3(BJ)": 2.19}, "dipole_e_Å": 0.28}]}, "structures": {"about": "Positions in Å of the reacting groups and the atoms that hold them, with the vacuum along +z. The slab is periodic in its plane, so two bonded atoms may be printed a cell apart. The minima and saddles are r²SCAN+rVV10's.", "the path's start": "As4 2.15 4.26 16.29; As5 6.43 4.29 16.30; In7 0.01 5.62 15.64; In8 4.27 5.64 15.65; As10 2.16 10.32 16.22; In16 2.15 2.98 13.99; As20 4.30 7.51 13.83; Zn73 2.19 7.77 17.49; C74 4.11 7.57 17.84; H75 4.81 7.86 17.06; H76 4.29 8.30 18.64; H77 4.41 6.60 18.26; C78 0.28 7.57 17.85; H79 -0.01 6.57 18.21; H80 0.08 8.25 18.68; H81 -0.40 7.89 17.06", "the saddle": "As4 2.19 4.25 16.15; As5 6.45 4.21 16.30; In7 -0.08 5.51 15.47; In8 4.42 5.89 16.05; As10 2.15 10.32 16.28; In16 2.16 2.89 13.80; As20 4.32 7.45 13.91; Zn73 1.81 5.86 17.80; C74 4.41 7.17 17.85; H75 5.40 7.63 17.83; H76 3.67 7.97 17.83; H77 4.32 6.61 18.78; C78 1.12 7.06 19.13; H79 0.23 6.65 19.61; H80 1.89 7.24 19.89; H81 0.87 8.01 18.66", "the path's end": "As4 2.17 4.50 15.97; As5 6.46 4.20 16.32; In7 -0.14 5.62 15.47; In8 4.54 5.99 16.19; As10 2.16 10.34 16.28; In16 2.16 2.95 13.81; As20 4.31 7.41 13.94; Zn73 1.16 2.80 17.20; C74 4.17 7.19 17.96; H75 4.96 7.94 18.06; H76 3.21 7.71 17.86; H77 4.16 6.55 18.84; C78 0.30 1.43 18.23; H79 -0.64 1.11 17.76; H80 0.94 0.56 18.39; H81 0.03 1.83 19.21"}, "run_times": ["relaxations with the learned potential PET-MAD and D3(BJ) (72 atoms): 22 s on 8 vCPUs (AMD EPYC).", "search for the step's paths with the learned potential PET-MAD and D3(BJ) (81 atoms): 2,480 s on 16 vCPUs (Intel Xeon).", "r²SCAN+rVV10 relaxation in our DFT code, with the learned potential PET-MAD choosing the steps, 4 runs (72 to 81 atoms): 62 to 99 s each on 16 vCPUs (AMD EPYC).", "r²SCAN+rVV10 single point in our DFT code, with a search for lower electronic states, 7 runs (72 to 81 atoms): 103 to 350 s each on 16 vCPUs (AMD EPYC, Intel Xeon).", "r²SCAN+rVV10 relaxation of a molecule in our DFT code, with the learned potential PET-MAD choosing the steps (9 atoms): 16 s on 8 vCPUs (AMD EPYC).", "r²SCAN+rVV10 single point of a molecule in our DFT code, with a search for lower electronic states (9 atoms): 17 s on 8 vCPUs (AMD EPYC).", "r²SCAN+rVV10 search for saddles and their ends in our DFT code, with the learned potential PET-MAD choosing the steps (81 atoms): 2,344 s on 16 vCPUs (AMD EPYC).", "rev-vdW-DF2 single point of a molecule in our DFT code, with a search for lower electronic states (9 atoms): 94 s on 8 vCPUs (Intel Xeon).", "RPBE single point of a molecule in our DFT code, with a search for lower electronic states (9 atoms): 56 s on 8 vCPUs (Intel Xeon).", "HSE06-D3(BJ) single point of a molecule in our DFT code, with a search for lower electronic states (9 atoms): 121 s on 8 vCPUs (Intel Xeon).", "ωB97M-V single point of a molecule in our DFT code, with a search for lower electronic states (9 atoms): 247 s on 8 vCPUs (Intel Xeon).", "rev-vdW-DF2 single point in our DFT code, with a search for lower electronic states (72 atoms): 68 s on 16 vCPUs (AMD EPYC).", "RPBE single point in our DFT code, with a search for lower electronic states (72 atoms): 62 s on 16 vCPUs (AMD EPYC).", "HSE06-D3(BJ) single point in our DFT code, with a search for lower electronic states (72 atoms): 30 s on one H200.", "ωB97M-V single point in our DFT code, with a search for lower electronic states (72 atoms): 80 s on one H200.", "rev-vdW-DF2 single points on 3 structures in our DFT code, with a search for lower electronic states (81 atoms): 309 s on 16 vCPUs (AMD EPYC).", "RPBE single points on 3 structures in our DFT code, with a search for lower electronic states (81 atoms): 239 s on 16 vCPUs (AMD EPYC).", "HSE06-D3(BJ) single points on 3 structures in our DFT code, with a search for lower electronic states (81 atoms): 79 s on one H100.", "ωB97M-V single points on 3 structures in our DFT code, with a search for lower electronic states (81 atoms): 252 s on one H100.", "r²SCAN+rVV10 force constants by finite differences in our DFT code, 4 runs (72 to 81 atoms): 476 to 5,165 s each on 16 vCPUs (AMD EPYC, Intel Xeon).", "r²SCAN+rVV10 force constants by finite differences in our DFT code (9 atoms): 778 s on 8 vCPUs (Intel Xeon)."]}